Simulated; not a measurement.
{"formula": "La6SbP3S2", "space_group": "C2/m", "property": "optical response and colour of a metal", "method": {"name": "r²SCAN+rVV10", "program": "dft", "known_error": "In our tests on 21 metals, its reflectance near 633 nm missed the measured one by 4 percentage points in the median, but by 19 to 28 in copper, TiN and AuAl₂, and in an earlier test by 38 in VN."}, "notes": ["The spectrum is that of independent particles, without local fields or spin–orbit coupling. The free electrons' damping isn't calculated, but taken as 0.1 eV. The transitions between bands are smeared by 0.1 eV, and their lifetimes, which would smooth peaks and dips, are left out.", "A reflectance is a flat surface's at normal incidence, and the colour is that of its mirror reflection in daylight. They and ε are means over polarisations. The film is free-standing and has that mean ε, and the sunlight is AM1.5G. The sphere is far smaller than the wavelength, and a value for a range is a mean over photon energy.", "r²SCAN+rVV10 misplaces the f levels of La, so the transitions from or to them are unreliable.", "The lowest plasmon is taken as the first energy at which ε₁ rises through zero with an ε₂ under 2, or under 5 if that zero is sharp. The strongest peak of energy loss can lie far higher."], "structure": {"cell": {"a": 18.746, "b": 4.288, "c": 8.617, "beta": 103.66}, "sites": [["La", "4i", 0.1653, 0, 0.5866], ["La", "4i", 0.1724, 0, 0.0821], ["La", "4i", 0.4998, 0, 0.2654], ["Sb", "2a", 0, 0, 0], ["P", "2c", 0, 0, 0.5], ["P", "4i", 0.3337, 0, 0.1699], ["S", "4i", 0.3306, 0, 0.6629]], "relaxed_in": "r²SCAN+rVV10", "starting_structure": "a calculated one from the Alexandria database"}, "values": {"unscreened_plasma_energy_of_free_electrons_eV": 3.46, "least_unscreened_plasma_energy_over_polarisations_eV": 3.32, "polarisation_of_plasmon_and_onset": "none, as they are those of the mean ε", "lowest_plasmon_eV": 1.17, "interband_onset_eV": null, "width_of_clear_window_above_plasmon_eV": 0.0, "reflectance_percent": {"450 nm": 30, "550 nm": 27, "633 nm": 25, "650 nm": 24}, "permittivity_at_633_nm": {"ε1": 7.0, "ε2": 4.2}, "interband_ε2": {"0.5 eV": 4.1, "0.75 eV": 1.7, "1 eV": 1.2, "1.25 eV": 1.4, "1.5 eV": 2.1, "2 eV": 4.1, "3 eV": 6.3, "5 eV": 7.6}, "colour_CIELAB": {"L*": 59, "a*": -2, "b*": -4, "C*": 4}, "sunlight_absorbed_by_an_opaque_piece_percent": 66, "daylight_through_a_10_nm_film_percent": 56, "width_of_hyperbolic_range_eV": 0.0, "absorption_of_a_small_sphere_in_water_um2_per_um3": {"400 to 700 nm": 10, "700 to 1350 nm": 14}, "mean_interband_ε2_from_800_to_2500_nm": 1.7}, "ground_state": {"method": "r²SCAN+rVV10", "program": "dft", "energy_above_hull_meV_per_atom": 36, "magnetic_order": "none"}, "notes_on_the_results": {"notes": ["The free electrons' plasma energy is 3.46 eV (3.5 along b, 3.5 at 48° from a and 3.3 at 35° from c). With the transitions between bands, the lowest plasmon lies at 1.17 eV, where the mean ε₁ rises through zero and ε₂, with the free electrons' part, is 2.0. With such a loss a zero counts only if its width is under a fifth of its energy, and this one's width is 0.21 eV, which depends on the assumed damping.", "Up to 8 eV, the mean ε₂ of the transitions between bands has a local peak of 9.0 at 4.4 eV. It is already over 1 at 0.3 eV, the lowest energy that is looked at, so no onset is given. It is over 1 at the plasmon, so no clear window, in which it would stay under 1, opens there.", "Between 0.5 and 5 eV, a small sphere of it in water absorbs with its most prominent peak at 1.03 eV, where its cross-section for each volume is 45 μm² per μm³ and ε is −3.9 + 2.1i for the polarisation that absorbs most. The sphere's plasmon needs ε₁ near −3.5 and a small ε₂.", "From 6.52 eV to 6.93 eV, ε₁ is negative for one polarisation and positive for another, and that is the widest of several such stretches. But to count as hyperbolic it has to be larger in size than ε₂ in both, and no such range is 0.05 eV wide. Within that stretch it comes nearest at 6.64 eV, where ε is −0.38 + 7.6i at 4° from a and 0.25 + 7.5i along b."]}, "run_times": {"this_property": ["r²SCAN+rVV10 single point with independent-particle optics (12 atoms, 200 k-points, 100-point k-mesh for the optics, 219 bands, k·p interpolation between the k-points): 85 s on 16 vCPUs (AMD EPYC)."]}}